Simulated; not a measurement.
{"formula": "Zr4BiSbAs2", "space_group": "P-6m2", "property": "optical response and colour of a metal", "method": {"name": "r²SCAN", "program": "dft", "known_error": "In our tests on 21 metals, its reflectance near 633 nm missed the measured one by 4 percentage points in the median, but by 19 to 28 in copper, TiN and AuAl₂, and in an earlier test by 38 in VN."}, "notes": ["The spectrum is that of independent particles, without local fields or spin–orbit coupling. The free electrons' damping isn't calculated, but taken as 0.1 eV. The transitions between bands are smeared by 0.1 eV, and their lifetimes, which would smooth peaks and dips, are left out.", "A reflectance is a flat surface's at normal incidence, and the colour is that of its mirror reflection in daylight. They and ε are means over polarisations. The film is free-standing and has that mean ε, and the sunlight is AM1.5G. The sphere is far smaller than the wavelength, and a value for a range is a mean over photon energy.", "The lowest plasmon is taken as the first energy at which ε₁ rises through zero with an ε₂ under 2, or under 5 if that zero is sharp. The strongest peak of energy loss can lie far higher. Over 8 eV ε₁ often grazes zero, so the plasmon can be many eV wide, and another zero could have counted. Its energy hasn't been tested against measurement."], "values": {"unscreened_plasma_energy_of_free_electrons_eV": 2.36, "least_unscreened_plasma_energy_over_polarisations_eV": 1.99, "polarisation_of_plasmon_and_onset": "across c", "lowest_plasmon_eV": 17.71, "interband_onset_eV": null, "reflectance_percent": {"450 nm": 48, "550 nm": 46, "633 nm": 47, "650 nm": 47}, "permittivity_at_633_nm": {"ε1": 4.7, "ε2": 18}, "interband_ε2": {"0.5 eV": 54, "0.75 eV": 40, "1 eV": 32, "1.25 eV": 28, "1.5 eV": 20, "2 eV": 17, "3 eV": 17, "5 eV": 9.2}, "colour_CIELAB": {"L*": 74, "a*": 1, "b*": -2, "C*": 2}, "sunlight_absorbed_by_an_opaque_piece_percent": 48, "daylight_through_a_10_nm_film_percent": 26, "width_of_hyperbolic_range_eV": 0.0, "absorption_of_a_small_sphere_in_water_um2_per_um3": {"400 to 700 nm": 13, "700 to 1350 nm": 5.9}, "mean_interband_ε2_from_800_to_2500_nm": 33}, "structure": {"cell": {"a": 3.95, "c": 13.48}, "sites": [["Zr", "2g", 0, 0, 0.3591], ["Zr", "2h", "1/3", "2/3", 0.1481], ["Bi", "1a", 0, 0, 0], ["Sb", "1d", "1/3", "2/3", 0.5], ["As", "2i", "2/3", "1/3", 0.2529]], "relaxed_in": "r²SCAN", "starting_structure": "a calculated one from the Open Quantum Materials Database"}, "ground_state": {"method": "r²SCAN", "program": "dft", "energy_above_hull_meV_per_atom": 0, "magnetic_order": "none"}, "notes_on_the_results": {"notes": ["The free electrons' plasma energy is 2.36 eV (2.5 across c and 2.0 along c). The plasmon is given for light polarised across c, where the crystal conducts best. That polarisation's ε₁ first rises through zero at 0.62 eV, but with an ε₂ of 48 that is too damped to count as a plasmon. The lowest zero that is sharp, or has little loss, is the plasmon at 17.71 eV.", "For light polarised across c, the ε₂ of the transitions between bands is already over 1 at 0.3 eV, the lowest energy that is looked at, so no onset is given. A clear window, in which it stays under 1 just above the plasmon, is looked for only where the plasmon lies under 5 eV.", "At 633 nm, by axis, ε is 5.4 + 14i across c and 3.3 + 24i along c. Depending on the polarisation, it reflects 43% across c and 55% along c, a contrast of 12 points.", "The absorption of a small sphere of it in water has no strong, clear peak between 0.5 and 5 eV, but rises to 54 μm² per μm³ by 5 eV. The sphere's plasmon needs ε₁ near −3.5 and a small ε₂.", "From 3.20 eV to 4.59 eV, ε₁ is negative for one polarisation and positive for another, and that is the widest of several such stretches. But to count as hyperbolic it has to be larger in size than ε₂ in both, and no such range is 0.05 eV wide. Within that stretch it comes nearest at 4.08 eV, where ε is −1.0 + 10i across c and 0.94 + 11i along c."]}, "run_times": {"this_property": ["r²SCAN single point with independent-particle optics (8 atoms, 484 k-points, 72 empty bands, k·p interpolation between the k-points): 40 min on 4 vCPUs (AMD EPYC)."]}}